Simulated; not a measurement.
{"material": "amorphous SiO₂/largely crystalline HfO₂ with an oxide layer of 75% Cs and 25% Pb", "family": "dipole layers between amorphous silica and largely crystalline hafnia", "design": {"dopant": "Cs", "codopant": "Pb", "share": 25}, "added_cations_1e14_per_cm2": {"Cs": 5.44, "Pb": 1.81}, "method": "Learned potentials made this structure. NEP89 quenched the two films, and PET-MAD relaxed them, and then, with every mass set to 25 u, melted the middle of the stack at 5000 K, held it at 3200 K for 4.5 ps, cooled it to 1400 K in 9 ps and then to 100 K, and relaxed it. r²SCAN at 500 eV (PAW, Γ point, dipole correction) then relaxed it for up to 12 steps, towards 0.12 eV/Å. Atoms tagged 0 stayed where the potentials put them, and those tagged 2 moved as one body. The undoped stacks' and crystalline oxides' values were calculated beforehand in the DFT code, with the same PAW files. A threshold shift is the vacuum step of a blank, which is the same stack with a layer of HfO₂, less this stack's.", "check_against_measurements": "This method missed its check: for six elements, differences between mean shifts were 0.32 V off, where 0.25 was allowed and predicting no change gives 0.44. That supports a large change's direction, and not its size. The other quantities are unchecked. No measured shift was compared for Cs. No measured shift was compared for Pb.", "limits": "There is no silicon channel, gate metal or fixed charge, and the layer was put at the interface by hand. The potentials have no explicit long-range electrostatics. PET-MAD's energies favour large dipoles more than r²SCAN's do, so it probably exaggerates differences between layers. The slab's free faces can set its gap. The melt's height is fixed by an assumed volume for each oxide, which the added thickness mostly repeats.", "note": "This is one small glass. Its step scatters from glass to glass by 0.6 to 1.2 V, depending on the layer, so only the mean of many is a prediction. A state's shares are as the DFT code divides it among the atoms, and another division would give other shares.", "zero_of_the_shifts": "The blank only adds HfO₂ to HfO₂, which should shift nothing, yet its vacuum step lies 0.26 ± 0.05 V from that of the stack with no layer, for an unknown cause. So the zero of these shifts is unsure by about that much, and those from the blank were mostly more negative than the measured ones.", "threshold_shift_of_all_cells_V": {"mean": -2.036, "standard_error": 0.105, "cells": 127, "mean_from_the_stack_with_no_layer": -1.767}, "r2SCAN": {"vacuum_step_hafnia_less_silica_eV": 2.036, "slab_gap_eV": 1.346, "highest_filled_state_shares": {"Si": 0.0, "O": 0.75, "Hf": 0.03, "Cs": 0.02, "Pb": 0.2}, "lowest_empty_state_shares": {"Si": 0.26, "O": 0.69, "Hf": 0.0, "Cs": 0.05, "Pb": 0.0}, "threshold_shift_V": -3.637, "largest_force_left_eV_per_angstrom": 0.406, "dopants": {"Cs": {"effective_coordination_number": 3.74, "oxygen_bond_angstrom": 2.94, "share_of_its_oxygens_on_Si": 0.4, "share_of_its_oxygens_on_Hf": 0.55}, "Pb": {"effective_coordination_number": 4.67, "oxygen_bond_angstrom": 2.352, "share_of_its_oxygens_on_Si": 0.0, "share_of_its_oxygens_on_Hf": 0.88}}, "Si_O_Si_bridges": 47, "oxygens_on_one_Si": 2, "O_O_bonds": 0}, "structure_from_the_learned_potentials": {"cell_angstrom": [10.5, 10.5, 30.0], "elements": "Si Si Si Si O Si O O O O O O O O Si O Si O O O O Si Si O Si O Si Si O Si O Si O O Si O O Si Si O Si O O O Si O Si O O O O O O O O Si O O O Si O O O O O O Si O O O Si O O O O Hf Hf Hf O O Hf O Hf O Hf O O Hf O O Hf Hf O O Hf Hf O O Hf Hf O O O O Hf O O Hf O Hf O O Hf O O O O O O O Hf O O O O Hf Hf O O O O O Hf Hf O O O O O O O O Hf Hf O Cs O Cs Cs O O Cs Cs Pb Cs Pb O", "tags": "1011010101001010100110011001000000101001000111001101111100101101010111101222222221111221111221211111112211122121212122121112112122111222121222221111111111111", "positions_angstrom": [[5.205, 9.922, 11.607], [0.029, 0.477, 6.149], [3.935, 2.02, 11.646], [1.408, 1.156, 9.84], [0.359, 4.674, 5.51], [9.298, 2.584, 10.965], [9.82, 3.483, 7.532], [8.638, 1.218, 11.648], [0.684, 6.24, 7.719], [6.817, 9.707, 11.853], [0.181, 1.954, 5.497], [3.672, 9.9, 7.801], [10.164, 7.624, 9.968], [10.15, 7.222, 5.52], [4.401, 3.877, 9.439], [7.643, 7.976, 5.598], [10.294, 6.243, 9.055], [6.54, 6.491, 7.396], [8.519, 3.264, 5.229], [4.952, 10.217, 10.045], [1.35, 8.291, 12.032], [5.299, 6.483, 8.408], [2.772, 0.63, 7.199], [3.62, 3.048, 12.783], [8.293, 10.146, 11.268], [7.267, 3.893, 7.451], [9.726, 9.904, 8.67], [1.981, 5.102, 10.972], [4.418, 3.445, 7.9], [9.18, 8.419, 6.025], [9.658, 9.838, 5.349], [4.358, 3.107, 6.33], [4.987, 6.878, 5.318], [2.139, 1.494, 8.428], [10.235, 4.97, 12.834], [1.559, 10.446, 6.357], [4.203, 8.657, 12.075], [0.732, 6.16, 6.089], [6.57, 6.749, 5.808], [5.222, 7.941, 9.072], [3.713, 6.039, 5.98], [9.44, 8.628, 7.644], [3.912, 6.239, 7.584], [4.891, 2.686, 10.445], [4.161, 9.16, 9.114], [2.945, 6.392, 11.338], [8.556, 4.02, 8.406], [9.779, 0.637, 7.593], [4.784, 0.769, 12.376], [9.846, 6.501, 12.341], [2.232, 6.563, 5.588], [0.289, 2.214, 10.423], [5.313, 5.268, 9.538], [9.352, 9.128, 12.005], [8.378, 3.147, 9.765], [10.314, 7.872, 11.583], [7.074, 5.351, 5.158], [8.817, 5.601, 8.729], [9.366, 3.753, 12.109], [9.993, 3.36, 5.92], [0.645, 5.329, 10.092], [2.601, 1.204, 10.971], [3.708, 4.437, 5.632], [0.556, 10.244, 9.622], [3.584, 1.677, 6.241], [1.3, 4.666, 12.402], [7.146, 3.866, 5.826], [2.905, 4.16, 10.053], [2.831, 8.608, 9.876], [8.436, 9.987, 9.67], [2.828, 8.014, 11.373], [5.812, 2.971, 5.596], [0.778, 0.272, 21.23], [0.749, 6.588, 24.789], [7.752, 6.588, 24.782], [4.252, 10.469, 23.312], [6.001, 2.633, 24.412], [7.752, 10.471, 23.313], [6.001, 4.104, 23.019], [9.504, 6.632, 22.826], [9.501, 2.633, 24.419], [0.727, 7.994, 21.146], [2.484, 6.89, 20.721], [2.226, 8.18, 19.069], [0.724, 9.377, 19.721], [6.003, 6.632, 22.826], [9.502, 4.104, 23.028], [4.267, 4.209, 19.712], [4.349, 9.232, 17.092], [5.881, 5.518, 19.163], [7.794, 9.449, 19.297], [7.752, 5.219, 23.309], [7.748, 3.781, 24.839], [7.943, 2.724, 20.375], [0.752, 5.221, 23.315], [7.555, 4.321, 19.188], [5.808, 3.007, 19.079], [6.069, 0.243, 19.17], [9.591, 3.826, 16.145], [2.516, 1.606, 20.676], [2.689, 3.019, 19.134], [9.58, 0.237, 19.193], [2.498, 1.384, 22.83], [2.5, 9.357, 23.028], [9.47, 1.482, 20.77], [9.648, 8.177, 19.116], [2.318, 0.275, 19.125], [0.75, 10.471, 23.315], [6.003, 1.381, 22.829], [6.057, 6.901, 20.698], [2.498, 6.635, 22.831], [0.66, 4.054, 17.288], [4.252, 5.22, 23.31], [4.267, 2.769, 21.105], [4.253, 6.586, 24.785], [4.258, 7.989, 20.78], [9.5, 9.355, 23.023], [4.252, 3.778, 24.838], [4.21, 0.297, 21.059], [6.002, 9.353, 23.022], [6.0, 1.583, 20.649], [7.743, 0.255, 21.142], [9.508, 5.21, 19.263], [0.751, 1.338, 24.79], [2.632, 5.528, 19.151], [9.489, 6.764, 20.677], [2.501, 2.633, 24.415], [9.529, 2.065, 15.492], [7.75, 9.03, 24.84], [0.748, 9.031, 24.84], [7.799, 8.009, 20.846], [0.557, 2.707, 20.434], [0.943, 4.314, 19.282], [2.5, 7.883, 24.416], [4.252, 9.028, 24.839], [0.752, 3.781, 24.842], [6.162, 8.106, 18.978], [7.752, 1.338, 24.789], [4.244, 5.534, 21.223], [4.251, 1.336, 24.784], [2.502, 4.106, 23.026], [9.501, 1.384, 22.832], [6.002, 7.882, 24.412], [9.5, 7.882, 24.412], [9.996, 4.885, 14.413], [10.311, 10.032, 16.457], [0.829, 5.473, 21.084], [3.912, 1.712, 16.899], [2.39, 6.837, 16.506], [7.717, 9.429, 17.233], [7.973, 4.082, 17.229], [1.17, 1.74, 13.588], [7.057, 0.857, 14.885], [4.191, 9.451, 19.212], [5.639, 5.241, 12.714], [6.164, 7.98, 16.782], [7.692, 5.476, 21.081]]}, "structure_after_r2SCAN": {"cell_angstrom": [10.5, 10.5, 30.0], "elements": "Si Si Si Si O Si O O O O O O O O Si O Si O O O O Si Si O Si O Si Si O Si O Si O O Si O O Si Si O Si O O O Si O Si O O O O O O O O Si O O O Si O O O O O O Si O O O Si O O O O Hf Hf Hf O O Hf O Hf O Hf O O Hf O O Hf Hf O O Hf Hf O O Hf Hf O O O O Hf O O Hf O Hf O O Hf O O O O O O O Hf O O O O Hf Hf O O O O O Hf Hf O O O O O O O O Hf Hf O Cs O Cs Cs O O Cs Cs Pb Cs Pb O", "tags": "1011010101001010100110011001000000101001000111001101111100101101010111101222222221111221111221211111112211122121212122121112112122111222121222221111111111111", "positions_angstrom": [[5.187, 9.937, 11.63], [0.029, 0.477, 6.149], [3.9, 2.015, 11.622], [1.398, 1.139, 9.828], [0.359, 4.674, 5.51], [9.289, 2.566, 10.936], [9.82, 3.483, 7.532], [8.65, 1.198, 11.592], [0.684, 6.24, 7.719], [6.795, 9.7, 11.804], [0.181, 1.954, 5.497], [3.672, 9.9, 7.801], [10.159, 7.593, 9.975], [10.15, 7.222, 5.52], [4.414, 3.884, 9.452], [7.643, 7.976, 5.598], [10.306, 6.219, 9.08], [6.54, 6.491, 7.396], [8.519, 3.264, 5.229], [4.94, 10.209, 10.051], [1.336, 8.316, 11.997], [5.299, 6.483, 8.408], [2.772, 0.63, 7.199], [3.475, 3.074, 12.678], [8.276, 10.13, 11.272], [7.267, 3.893, 7.451], [9.726, 9.904, 8.67], [1.99, 5.07, 10.993], [4.418, 3.445, 7.9], [9.18, 8.419, 6.025], [9.658, 9.838, 5.349], [4.358, 3.107, 6.33], [4.987, 6.878, 5.318], [2.139, 1.494, 8.428], [10.24, 4.903, 12.859], [1.559, 10.446, 6.357], [4.162, 8.678, 12.055], [0.732, 6.16, 6.089], [6.57, 6.749, 5.808], [5.233, 7.958, 9.02], [3.713, 6.039, 5.98], [9.44, 8.628, 7.644], [3.912, 6.239, 7.584], [4.869, 2.662, 10.412], [4.157, 9.16, 9.127], [2.922, 6.388, 11.343], [8.556, 4.02, 8.406], [9.779, 0.637, 7.593], [4.749, 0.796, 12.354], [9.889, 6.47, 12.381], [2.232, 6.563, 5.588], [0.272, 2.192, 10.358], [5.335, 5.267, 9.514], [9.334, 9.094, 11.985], [8.366, 3.107, 9.717], [10.3, 7.836, 11.603], [7.074, 5.351, 5.158], [8.817, 5.601, 8.729], [9.38, 3.759, 12.017], [9.993, 3.36, 5.92], [0.663, 5.294, 10.076], [2.603, 1.149, 10.914], [3.708, 4.437, 5.632], [0.573, 10.214, 9.583], [3.584, 1.677, 6.241], [1.303, 4.646, 12.399], [7.146, 3.866, 5.826], [2.913, 4.198, 9.999], [2.83, 8.559, 9.841], [8.442, 9.965, 9.66], [2.816, 8.007, 11.363], [5.812, 2.971, 5.596], [0.839, -0.357, 21.036], [0.83, 5.991, 24.577], [7.833, 5.99, 24.57], [4.333, 9.872, 23.1], [6.082, 2.036, 24.2], [7.832, 9.874, 23.101], [6.082, 3.507, 22.808], [9.584, 6.035, 22.615], [9.581, 2.036, 24.207], [0.803, 7.398, 20.946], [2.586, 6.33, 20.474], [2.159, 7.494, 18.775], [0.77, 8.768, 19.477], [6.083, 6.034, 22.614], [9.583, 3.507, 22.816], [4.352, 3.572, 19.535], [4.725, 7.822, 16.045], [5.952, 4.881, 18.974], [7.887, 8.807, 19.109], [7.833, 4.622, 23.097], [7.828, 3.184, 24.628], [8.036, 2.101, 20.203], [0.833, 4.624, 23.103], [7.634, 3.714, 19.085], [5.908, 2.37, 18.888], [6.335, -0.322, 18.924], [9.664, 3.403, 16.053], [2.609, 0.908, 20.454], [2.762, 2.384, 18.953], [9.634, -0.368, 18.942], [2.579, 0.787, 22.618], [2.581, 8.76, 22.816], [9.552, 0.846, 20.555], [9.69, 7.541, 18.894], [2.148, -0.27, 18.867], [0.83, 9.874, 23.103], [6.084, 0.784, 22.617], [6.088, 6.323, 20.464], [2.578, 6.038, 22.619], [0.787, 3.414, 17.11], [4.332, 4.622, 23.099], [4.349, 2.168, 20.914], [4.334, 5.989, 24.573], [4.333, 7.377, 20.449], [9.581, 8.758, 22.811], [4.333, 3.181, 24.626], [4.299, -0.294, 20.832], [6.083, 8.756, 22.81], [6.054, 0.914, 20.445], [7.844, -0.377, 20.971], [9.6, 4.616, 19.037], [0.832, 0.741, 24.578], [2.719, 4.885, 18.967], [9.568, 6.184, 20.474], [2.582, 2.036, 24.203], [9.659, 1.691, 15.295], [7.831, 8.432, 24.628], [0.829, 8.434, 24.628], [7.868, 7.397, 20.694], [0.615, 2.102, 20.259], [1.018, 3.704, 19.159], [2.581, 7.286, 24.204], [4.333, 8.431, 24.627], [0.832, 3.184, 24.63], [6.369, 7.417, 18.701], [7.832, 0.741, 24.577], [4.329, 4.926, 21.023], [4.331, 0.739, 24.572], [2.582, 3.508, 22.814], [9.582, 0.787, 22.621], [6.082, 7.284, 24.2], [9.581, 7.285, 24.201], [9.996, 4.698, 14.404], [10.149, 9.227, 16.064], [0.904, 4.873, 20.885], [2.795, 1.115, 16.6], [2.482, 6.162, 16.35], [7.841, 8.832, 17.023], [8.036, 3.429, 17.104], [0.966, 1.281, 13.394], [6.762, 0.816, 16.329], [4.335, 8.778, 18.564], [5.14, 5.442, 13.427], [6.653, 7.038, 16.483], [7.786, 4.86, 20.881]]}, "run_times": ["melt and quench of 2 cells with the learned potential PET-MAD, 64 runs (157 atoms): 2,016 to 4,639 s each on 4 vCPUs (AMD EPYC, Intel Xeon).", "r²SCAN relaxation, 127 runs (157 atoms): 111 to 1,214 s each on 16 vCPUs (AMD EPYC, Intel Xeon).", "HSE06 single point, 4 runs (157 atoms): 427 to 659 s each on 16 vCPUs (AMD EPYC)."]}